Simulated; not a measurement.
{"material": "amorphous Sn₆₇Zn₂₆W₇ oxide", "nominal_atomic_percent": {"O": 64.41, "Sn": 23.84, "W": 2.49, "Zn": 9.25}, "how_its_cells_were_made": "The learned potential PET-MAD-S 1.6 cooled 6 melts of about 100 atoms (starting temperature 3200 to 3800 K) at 69 to 83 K/ps, with its pressure corrected to DFT's, to 45% of their starting temperature, and then to 300 K in a few ps. VASP, in r²SCAN+rVV10 without spin, then relaxed each glass's atoms and volume at 0 K. Springs kept the hot anions from pairing. So fast a quench leaves more disorder than a real glass has, and the composition may really crystallise or unmix.", "cells": 6, "density": {"method": "The volume that VASP's r²SCAN+rVV10 gave after the learned potential's quench.", "known_error": "It was 4% from the measured density (root mean square) in 45 oxide glasses and dense films.", "g_per_cm3": 6.36}, "thermal_conductivity": {"method": "Calculated by the harmonic theory of Allen and Feldman, in r²SCAN+rVV10 without spin, by our plane-wave PAW DFT code. That relaxed each cell's atoms again at its volume, to 0.003 eV/Å, and found its force constants by perturbation theory, at 500 eV and Γ. They were interpolated to 4×4×4 wavevectors, with the long-ranged forces of the Born charges. A mode's diffusivity sums its couplings to the others by the heat flux, and we gave that sum's delta function a Gaussian's standard deviation of 1 to 1.1 meV, which is four spacings of the lower half of the modes. The modes have Bose–Einstein statistics, and the structure is frozen at every temperature. Anharmonicity, the long free paths of sound waves, any electrons' heat and a film's interfaces are left out.", "known_error": "It usually reads low, and it failed its check on films. For about 55 bulk oxide glasses at room temperature, it gave a median 0.8 of the measured value, and 0.65 to 1.1 for eight in ten. About a quarter of those were measured as diffusivities, which we multiplied by our own heat capacities. For 19 oxide and nitride films the median was 0.8 too, but that range was 0.5 to 1.6, and it predicted the changes between one laboratory's films no better than assuming none. In–Zn and In–Ga–Zn oxides read 0.45 to 0.75, and no oxide of Hf or Zr could be checked. Other temperatures are nearly unchecked, and the cold values can be much lower still, as Si₃N₄'s was at 100 K.", "numerical_tests": "In tests on three to fourteen oxide cells each, other k-points, a higher cutoff or HSE06 moved the value at 300 K by under 2%. Twice the atoms moved Al₂O₃'s by 2%, and SiO₂'s by −1 ± 8%. VASP's force constants, with our own sum, agreed within 3% in two cells.", "at_300_k_w_per_m_k": 0.75, "its_standard_error_over_the_cells": 0.01, "by_cell_at_300_k_w_per_m_k": {"1": 0.736, "2": 0.772, "3": 0.784, "4": 0.742, "5": 0.71, "6": 0.758}, "thermal_diffusivity_at_300_k_mm2_per_s": 0.307, "by_temperature_w_per_m_k": {"100 K": 0.419, "150 K": 0.552, "200 K": 0.643, "250 K": 0.706, "300 K": 0.75, "400 K": 0.805, "500 K": 0.835, "600 K": 0.853}}, "minimum_thermal_conductivity": {"method": "Cahill and Pohl's formula, for comparison, with the speeds of sound from Voigt's averages of VASP's r²SCAN+rVV10 elastic constants. For those a learned potential proposed how the ions follow a strain.", "known_error": "For about 75 oxides and nitrides, the value at 300 K was a median 1.0 times the measured one, and 0.7 to 1.6 for eight in ten. Such cells' Young's moduli average about a fifth under the measured ones, so the speeds are probably a tenth low.", "longitudinal_and_transverse_speeds_km_per_s": [5.05, 2.57], "at_300_k_w_per_m_k": 0.92, "at_high_temperature_w_per_m_k": 1.0}, "thermodynamics": {"method": "Our harmonic sums over the same r²SCAN+rVV10 modes of our DFT code, at constant volume.", "known_error": "They weren't checked against measurements. They leave out anharmonicity, expansion, the glass transition and the configurational entropy.", "heat_capacity_j_per_g_k": {"100 K": 0.167, "150 K": 0.246, "200 K": 0.306, "250 K": 0.351, "300 K": 0.384, "400 K": 0.427, "500 K": 0.452, "600 K": 0.467}, "vibrational_entropy_at_300_k_j_per_k_and_mole_of_atoms": 20.6, "zero_point_energy_mev_per_atom": 67.4}, "vibrations": {"method": "Our sums over the same harmonic r²SCAN+rVV10 modes and Allen–Feldman diffusivities of our DFT code, with the cells pooled. A participation ratio is 1 where all atoms share a mode's energy equally.", "known_error": "They weren't checked against measurements. In four cells of various glasses, VASP's wavenumbers agreed within about 5 cm⁻¹ (root mean square). So small a cell describes the lowest band poorly, and overstates a localised mode's participation ratio.", "columns": ["per cent of the modes", "their mean diffusivity in mm²/s", "per cent of the conductivity at 300 K", "their mean participation ratio at Γ", "per cent of the infrared intensity at Γ, by the Born charges of every cell"], "by_wavenumber_per_cm": {"0 to 100": [10.0, 0.53, 22.5, 0.26, 1.0], "100 to 200": [20.3, 0.391, 32.6, 0.35, 5.5], "200 to 300": [17.6, 0.288, 19.4, 0.38, 13.4], "300 to 400": [11.6, 0.186, 7.4, 0.29, 15.1], "400 to 500": [11.8, 0.208, 7.2, 0.23, 21.2], "500 to 600": [10.5, 0.217, 5.7, 0.22, 18.0], "600 to 700": [9.0, 0.199, 3.7, 0.17, 13.1], "700 to 800": [6.5, 0.122, 1.3, 0.11, 7.0], "800 to 900": [1.8, 0.086, 0.2, 0.05, 4.2], "900 to 1000": [0.9, 0.019, 0.0, 0.03, 1.5], "1000 to 1100": [0.1, 0.0, 0.0, 0.03, 0.0]}}, "dielectric_response": {"method": "Perturbation theory in r²SCAN+rVV10 by our DFT code, on a shifted 2×2×2 mesh, with the ions' part from the harmonic modes at Γ. One soft mode can dominate that part in a cell, so these are medians over every cell.", "known_error": "These weren't themselves checked against measurements. In 356 oxide cells both constants were a median 2% above those of a method in VASP, whose static constant erred by about 25% against measured oxides. That one was 1.6 to 1.8 times too high for five of nine films with much La or Zr, and only 0.4 to 0.6 of the four highest measured constants, those of Nb₂O₅, SrTa₂O₆, LaLuO₃ and a bismuth borate.", "electronic_dielectric_constant": 4.21, "static_dielectric_constant": 13.8, "mean_born_charges_e": {"O": -2.04, "Sn": 4.08, "W": 5.25, "Zn": 2.26}}, "run_times": ["r²SCAN+rVV10 relaxation, perturbation theory with a field and Allen–Feldman sums in our DFT code, 6 runs (98 to 102 atoms): 616 to 785 s each on 16 vCPUs (AMD EPYC, Intel Xeon)."]}